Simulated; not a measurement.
{"fragment": "SiH2I", "formula": "SiH2I", "covered_by": "Ni*, 18 in the cell, or 15.6 a nm²", "face": "NiSi₂(111)", "about": "Part of a network of reactions for the thermal atomic layer deposition of NiSi2 on itself. The slab was cut from the crystal at rev-vdW-DF2's lattice (a = 5.437 Å), and is 10.9 Å thick, with its lowest 50% of atoms held and Si outermost. In rev-vdW-DF2 it had the lowest surface energy of 18 endings of 9 low-index faces that aren't polar, each in its smallest cell, at chemical potentials midway between those of the film's equilibria with its two neighbouring solids. In rev-vdW-DF2's tests of this slab with Cl, CO and an adatom, a finer k-mesh than the energies' moved an energy of adsorption by up to 0.02 eV (2.5%), a wider cell (where the site was the same) by 0.009 eV (1.1%), and more held layers by 0.01 eV (1.2%), where the percentages are of those energies' mean size.", "method": "Plane-wave PAW DFT in our DFT code. rev-vdW-DF2 made the structures and vibrations, from starts that learned potentials proposed, and r²SCAN+rVV10, optB88-vdW and RPBE are single points on those structures. optB88-vdW is close kin to rev-vdW-DF2, so their agreement shows little. RPBE has no dispersion, so it binds large fragments too weakly, to the slab and to each other. A star marks what is adsorbed. Energies are electronic, with no zero-point energy unless they say so. PET-MAD ran with D3 dispersion. The slab is Ni36Si72, with its lowest 54 atoms held, in a cell of 1.15 nm² by 27.5 Å, with a dipole correction. Its k-mesh is 2×2 shifted for structures and 3×3 shifted for energies, which are extrapolated from a Gaussian smearing of 0.2 eV. Each energy had a search for lower electronic states. rev-vdW-DF2's also tested for a magnet, and the other methods have spin only where it found one. But r²SCAN+rVV10, which favours magnets, was tried with spin on this layer in any case. In a bond or a structure the slab's atoms are marked (s) and the layer's (l), and z is from the slab's highest atom under the layer alone. Atoms count as bonded within 1.22 times the sum of their covalent radii plus 0.1 Å, and hollows of different stacking aren't told apart. Wavenumbers are with the slab held still, so by the reduced mass the stretch of a bond to one of its atoms is too low, by up to about half where that atom is much the lighter. The layer is held still too, so the stretch of a heavy atom's bond to one of its light atoms can be several times too low. The layer serves as the surface. Its atoms stay near their places in the lowest arrangement found in which all touch the slab, and none of the slab's moves by over about 1.8 Å. Each energy is taken against that layer alone. Whatever the equation names is added to the whole layer. Whether such a layer would form, or last at a process's temperature, isn't tested here.", "the_layer_alone_in_rev-vdW-DF2": {"copies_by_their_bonds": {"Ni to 3 Ni and 4 Si": 9, "Ni to 1 Ni and 3 Si": 9}, "contacts_of_bonding_length_between_copies": {"Ni–Ni": 27}, "it_rebuilds_the_face": "It moves atoms of the slab by up to about 1.4 Å."}, "known_errors": ["Against 9 binding energies of H, O and small molecules on Ru, Rh and Ir, derived from measurements, the mean absolute error was 0.33 eV (29% of the mean size) in rev-vdW-DF2, 0.49 (43%) in r²SCAN+rVV10, 0.33 (29%) in optB88-vdW and 0.29 (25%) in RPBE. In rev-vdW-DF2, all of them were too strong. RPBE's error is mostly that of NH₃ and two alkanes, which it binds too weakly or not at all. In rev-vdW-DF2, 7 differences between them of over 0.2 eV (0.61 on average) were 25% off, and 100% had the right sign. So rev-vdW-DF2 missed our pass mark (0.2 eV and 25%, with differences under 50% off and 85% right in sign). Trends between faces are barely tested. No measured case had a halogen, a precursor or a large ligand, or was on Mo or a compound.", "That check is of clean faces. Among spectators only two values were checked, water's binding among O on Ru and CO's barrier to burning among O on Rh (with 0.44 of a layer, against the measured 0.5), and the mean absolute error was 0.18 eV (20% of the mean size) in rev-vdW-DF2, 0.33 (37%) in r²SCAN+rVV10, 0.18 (21%) in optB88-vdW and 0.27 (30%) in RPBE. These are too few for a pass.", "A lower arrangement may exist. A fragment that is no step's reactant has seldom had such a start.", "Of 161 random states and tops on covered faces, a search twice as long from another seed found one lower by over 0.1 eV for 29 (18%), by 1.12 eV at most, and only a higher one for 25. It found one for 1 of the 2 that had none.", "In 14 random cases with no spin in the narrower cells, VASP's r²SCAN+rVV10 gave the saddles' heights over their two ends within 0.008 eV of this program's on average (1.0% of their mean size), and 0.04 eV at worst."], "search": "The learned potential PET-MAD relaxed 40 starts, and then 16 changes to the lowest. Another learned potential relaxed the lowest again, with more starts. DFT relaxed 2 of the proposed structures.", "reaction": "SiH4(g) + HI(g) → SiH2I* + 1.5 H2(g)", "its_energy_eV": {"covered": {"rev-vdW-DF2": -2.93, "r²SCAN+rVV10": -3.41, "optB88-vdW": -2.66, "RPBE": -2.02, "range": "1.39 eV, 50% of their mean size (0.75 eV without RPBE)", "signs": "agree"}, "clean": {"rev-vdW-DF2": -1.57, "r²SCAN+rVV10": -1.69, "optB88-vdW": -1.63, "RPBE": -0.93}}, "rise_from_the_clean_face_eV": {"rev-vdW-DF2": -1.37, "r²SCAN+rVV10": -1.72, "optB88-vdW": -1.03, "RPBE": -1.09, "range": "0.69 eV, 53% of their mean size (0.69 eV without RPBE)", "signs": "agree"}, "in_rev-vdW-DF2": {"bonded": "Si to 4 Ni and 1 Si; H to 1 Ni (×2); I to 1 Ni", "bonded_on_the_clean_face": "Si to 1 Si", "bonds_to_the_slab_Å": {"Si1–Ni(l)": [2.31, 2.32, 2.33, 2.37], "Si1–Si(s)": [2.92], "H2–Ni(l)": [1.68], "H3–Ni(l)": [1.68], "I4–Ni(l)": [2.59]}, "own_bonds_Å": {"Si1–H2": 1.62, "Si1–H3": 1.62, "Si1–I4": 2.6}, "bader_charge_e": 0.09, "bader_charges_e": {"Si1": 1.47, "H2": -0.53, "H3": -0.54, "I4": -0.31}, "work_function_eV": {"the_layer_alone": 4.96, "with_it": 4.8}, "wavenumbers_cm-1": "33 53 105 223 259 327 502 567 1033 1112 1497 1514", "structure_Å": "Si1 0.00 0.00 1.61; H2 0.06 1.51 2.20; H3 1.34 -0.70 2.20; I4 -1.76 -1.02 3.24; Si(s) 1.90 1.09 -0.32; Ni(l) -0.07 -0.04 -0.69; Ni(l) -0.05 2.11 0.63; Ni(l) -1.88 -1.09 0.66; Ni(l) 1.80 -1.10 0.63"}, "run_times": ["a search for a fragment's layers with the learned potential PET-MAD (135 atoms): 3,081 s on 16 vCPUs (AMD EPYC).", "anneals by molecular dynamics, and relaxations with a learned potential, and not DFT (126 atoms): 50 s on one shared H100.", "relaxations with a learned potential, and not DFT, 2 runs (126 to 130 atoms): 1 to 11 s each on one shared H100.", "rev-vdW-DF2 relaxation of a slab in our DFT code, 5 runs (126 to 130 atoms): 112 to 248 s each on 16 vCPUs (AMD EPYC, Intel Xeon).", "rev-vdW-DF2 single point on a slab in our DFT code, with a search for lower electronic states, 3 runs (126 to 130 atoms): 46 to 551 s each on 16 vCPUs (AMD EPYC, Intel Xeon).", "a search for a fragment's poses with the learned potential PET-MAD (130 atoms): 322 s on 16 vCPUs (AMD EPYC).", "r²SCAN+rVV10 single point on a slab in our DFT code, with a search for lower electronic states, 2 runs (126 to 130 atoms): 280 to 730 s each on 16 vCPUs (AMD EPYC, Intel Xeon).", "optB88-vdW single point on a slab in our DFT code, with a search for lower electronic states, 2 runs (126 to 130 atoms): 78 to 116 s each on 16 vCPUs (AMD EPYC, Intel Xeon).", "RPBE single point on a slab in our DFT code, with a search for lower electronic states, 2 runs (126 to 130 atoms): 69 to 91 s each on 16 vCPUs (AMD EPYC, Intel Xeon).", "r²SCAN+rVV10 single point on a slab in our DFT code, with a search for lower electronic states, 2 runs (126 to 130 atoms): 372 to 407 s each on 32 vCPUs (AMD EPYC).", "rev-vdW-DF2 force constants of an adsorbate by finite differences in our DFT code (130 atoms): 506 s on 16 vCPUs (AMD EPYC)."]}